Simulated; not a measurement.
{"formula": "CsRb2GaBi2", "space_group": "Ibam", "property": "electric field gradients and quadrupole couplings", "method": {"name": "r²SCAN+rVV10", "program": "dft", "known_error": "In our tests on 74 crystals, 83 quadrupole couplings of various elements lay typically 10% from the measured ones, and within 25% four times in five, though small ones can be far off."}, "notes": ["The gradients are for atoms at rest. Vzz is the tensor's principal value of largest size. A coupling is the size of eQVzz/h, for the isotope's tabulated quadrupole moment Q (Stone, IAEA, INDC(NDS)-0833, 2021, and for Bi arXiv:2503.19488). The gradients are calculated with harder PAW data than usual, which can change the gradients at elements other than Bi by about a tenth.", "Spin–orbit coupling is left out, which can move the gradients at and beside Bi. In our tests it moved some heavy elements' by next to nothing, and Bi's in Bi₂Se₃ by over half.", "The remaining notes are on the crystal's structure and ground state.", "Without spin–orbit coupling, the gap in r²SCAN+rVV10 of a compound of Pb, Bi or Po can be far wider than the real one, as it is in PbTe and Bi₂Te₃.", "With spin–orbit coupling a gap in r²SCAN+rVV10 is usually too narrow, so it needn't be nearer the real one than the gap without."], "structure": {"cell": {"a": 9.463, "b": 14.926, "c": 7.55}, "sites": [["Cs", "4a", 0, 0, 0.25], ["Rb", "8j", 0.1845, 0.3274, 0], ["Ga", "4b", 0.5, 0, 0.25], ["Bi", "8j", 0.1722, 0.5919, 0]], "relaxed_in": "r²SCAN+rVV10", "starting_structure": "a calculated one from the Alexandria database"}, "values": {"sites": {"Cs": {"Vzz_1e21_V_per_m2": -13.9, "asymmetry": 0.12, "isotope": "133Cs", "quadrupole_coupling_size_MHz": 1.15, "highest_NQR_line_MHz": 0.247}, "Rb": {"Vzz_1e21_V_per_m2": -5.42, "asymmetry": 0.39, "isotope": "87Rb", "quadrupole_coupling_size_MHz": 17.5, "highest_NQR_line_MHz": 8.97}, "Ga": {"Vzz_1e21_V_per_m2": 0.72, "asymmetry": 0.71, "isotope": "69Ga", "quadrupole_coupling_size_MHz": 2.99, "highest_NQR_line_MHz": 1.61}, "Bi": {"Vzz_1e21_V_per_m2": -57.7, "asymmetry": 0.43, "Vzz_axis": "at 89° to its shortest bond (to Ga)", "isotope": "209Bi", "quadrupole_coupling_size_MHz": 589, "highest_NQR_line_MHz": 96.6}}}, "ground_state": {"method": "r²SCAN+rVV10", "program": "dft", "energy_above_hull_meV_per_atom": 44, "magnetic_order": "none"}, "notes_on_the_results": {"notes": ["By Löwdin's projections, Bi's p orbital along the axis of Vzz holds 1.55 electrons, and the two across it 1.18 each on average. These counts move charge from anions to cations, so they compare only between sites with like neighbours, and to about 0.03 electron. In our tests such counts followed large changes of a gradient, but not always those of about 10%.", "The remaining notes are on the crystal's structure and ground state.", "Spin–orbit coupling takes the ground state's density of states at the Fermi level from 0.00 to 0.04 per eV per atom."]}, "run_times": {"this_property": ["r²SCAN+rVV10 single point with electric field gradients (12 atoms, 72 k-points, 800 eV cutoff): 59 s on 16 vCPUs (Intel Xeon).", "r²SCAN+rVV10 single point (12 atoms, 72 k-points): 49 s on 4 vCPUs (Intel Xeon).", "Together these used 19 vCPU-minutes."]}}